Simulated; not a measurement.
{"formula": "NaAlF4", "space_group": "P2_1/c", "property": "effective masses", "method": {"name": "r²SCAN without spin–orbit coupling or phonons, as the bare bands' conductivity masses, averaged over each edge's carriers at 300 K", "program": "The DFT code and BoltzTraP2 26.3.1", "known_error": "We have no test on bands as narrow as its holes', whose masses depend strongly on the functional, and whose real carriers often hop as small polarons, while in our tests the electrons' masses of 12 semiconductors were 8% off HSE06's."}, "notes": ["A carrier's mass is the harmonic mean over directions.", "The distance to the next band is the least at one k-point, among the states within 0.1 eV of the edge.", "The remaining notes are on the crystal's structure and ground state.", "The gap of a halide in r²SCAN is typically 25 to 35% too narrow, by our tests."], "caution": "The crystal's structure or ground state is in some doubt; see the notes after the results.", "values": {"electron_mass_mₑ": 0.57, "electron_masses_by_direction_mₑ": {"at 17° from the normal to the ab plane": 0.56, "across that direction": 0.57}, "electron_density_of_states_mass_mₑ": 0.57, "effective_density_of_conduction_states_at_300_K_per_cm3": 1.1e+19, "conduction_bottom_at": "Γ", "distance_to_the_next_conduction_band_eV": 4.35, "hole_mass_mₑ": 4.4, "hole_masses_by_direction_mₑ": {"at 12° from c": 2.0, "along b": 8.2, "at 12° from the normal to the bc plane": 22}, "hole_density_of_states_mass_mₑ": 6.4, "effective_density_of_valence_states_at_300_K_per_cm3": 4e+20, "valence_top_at": "Γ", "distance_to_the_next_valence_band_eV": 0.06}, "structure": {"cell": {"a": 5.724, "b": 4.741, "c": 5.266, "beta": 106.78}, "sites": [["Na", "2a", 0, 0, 0], ["Al", "2d", 0.5, 0, 0.5], ["F", "4e", 0.2034, 0.1339, 0.4117], ["F", "4e", 0.4043, 0.725, 0.6996]], "relaxed_in": "r²SCAN", "starting_structure": "a calculated one from the Alexandria database"}, "ground_state": {"method": "r²SCAN", "program": "dft", "energy_above_hull_meV_per_atom": 11, "magnetic_order": "none"}, "notes_on_the_results": {"notes": ["The remaining notes are on the crystal's structure and ground state.", "Another structure of this formula, a measured one (COD 1507767) in space group Cmcm, lies 9 meV per atom below the crystal."]}, "run_times": {"this_property": ["r²SCAN single point with band energies (12 atoms, 72 k-points, bands at 116 k-points): 14 s on 4 vCPUs (Intel Xeon).", "r²SCAN single point with band energies, 4 runs (12 atoms, 72 k-points): from 5 s (bands at 287 k-points) to 24 s (bands at 320 k-points) on 16 vCPUs, summing to 43 s.", "BoltzTraP2, band interpolation and Boltzmann transport (12 atoms, 5 bands, 590 irreducible k-points): 7 s on 4 vCPUs (AMD EPYC).", "Together these used 13 vCPU-minutes."]}}